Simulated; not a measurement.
{"formula": "SrPt(PO4)2", "space_group": "C2/m", "property": "band gap under pressure", "method": {"name": "r²SCAN, from cells of slightly less and more volume with the shape and atoms relaxed, at 0 K", "program": "dft", "known_error": "In our tests of r²SCAN on nine mostly stiff crystals without moments, the gap's dE/d ln V was on average 1.0 eV from the measured one and its dE/dP 7 meV per GPa, though a soft crystal's error per GPa can be many times that."}, "notes": ["The slopes leave out spin–orbit coupling, which can change them.", "The remaining notes are on the crystal's structure and ground state.", "In our tests on compounds of Rh, Ir, Pd, Pt or Au with oxygen or a halogen, the gap in r²SCAN was typically 30 to 50% narrower than HSE06's, which may itself be too wide."], "values": {"gap_slope_with_pressure_meV_per_GPa": 29.3, "gap_slope_with_log_volume_eV": -2.07, "least_direct_gap_slope_with_log_volume_eV": -1.89, "hydrostatic_bulk_modulus_GPa": 70.5}, "structure": {"cell": {"a": 7.9, "b": 5.192, "c": 7.467, "beta": 93.97}, "sites": [["Sr", "2a", 0, 0, 0], ["Pt", "2c", 0, 0, 0.5], ["P", "4i", 0.3707, 0, 0.7092], ["O", "4i", 0.2497, 0, 0.541], ["O", "4i", 0.3039, 0, 0.8933], ["O", "8j", 0.0132, 0.2554, 0.2997]], "relaxed_in": "r²SCAN", "starting_structure": "a calculated one, made by putting other elements into a structure from the Materials Project or the Crystallography Open Database and relaxing it with the learned potential PET-OMat"}, "ground_state": {"method": "r²SCAN", "program": "dft", "energy_above_hull_meV_per_atom": 0, "band_gap_eV": 2.07, "band_gap_with_spin_orbit_eV": 2.14, "magnetic_order": "none"}, "notes_on_the_results": {"notes": ["With 2% less and more volume (steps of 0.02 in ln V), and the shape and atoms relaxed, the pressure changes by +1.46 and −1.36 GPa, which is a bulk modulus of 70.5 GPa. Each 1% of volume changes a by 0.51%, b by 0.10% and c by 0.36%, and the angles too.", "The r²SCAN gap changes by +41 meV when squeezed and by −42 meV when stretched, so dE/d ln V is −2.07 eV and dE/dP is 29.3 meV per GPa.", "The least direct gap changes by +37 meV when squeezed and by −39 meV when stretched, so its dE/d ln V is −1.89 eV and its dE/dP is 26.9 meV per GPa."]}, "run_times": {"this_property": ["r²SCAN relaxation in a fixed cell, 7 runs (12 atoms, 256 k-points): from 10 s (2 steps) to 20 s (5 steps) on 16 vCPUs (AMD EPYC), summing to 1.8 min.", "r²SCAN single point with band energies, 3 runs (12 atoms, 64 k-points): from 11 s to 14 s (both of those: bands at 43 k-points) on 4 vCPUs (AMD EPYC), summing to 37 s.", "Together these used 31 vCPU-minutes."]}}